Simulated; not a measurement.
{"formula": "SiSe2", "space_group": "Ibam", "property": "thermal expansion", "method": {"name": "the quasi-harmonic approximation to first order (Grüneisen's relation), by finite displacements in r²SCAN+rVV10", "program": "The DFT code for the forces and stresses, with our own scripts for the phonons and their sums", "known_error": "In our test of r²SCAN on 31 insulators without moments, mostly simple and all bonded in three dimensions, the mean coefficient near 300 K was typically 9% from the measured one, and nine in ten were within 20%, while urea, our one molecular crystal, was 13 and 17 × 10⁻⁶/K off along its axes (COD 1008785 and COD 1008786)."}, "notes": ["The phonons are frozen waves at 3 special wavevectors, in supercells of up to 24 atoms, with the crystal pulled and pushed by up to 0.8%.", "The modes and the stiffness are kept as at 0 K, so above 300 K a real crystal's coefficient usually rises further than these do.", "The listed modes are at the volume of 0 K, and their Grüneisen parameters are for pressure from all sides. A single mode's is less sure than a group's, above all at a low frequency.", "Left out are defects, melting and other changes of phase, and any anharmonicity beyond the modes' shift with strain.", "A mean coefficient is over the directions, and at one temperature unless a range is named. The bulk moduli are Reuss's bound. Those at 0 and 300 K are the static lattice's at those temperatures' volumes, so they have only the softening that comes from swelling. The modes are grouped by frequency, and their Grüneisen parameters are weighted by heat capacity. Those, the thermal pressures and any compliances are at the volume of 0 K with zero-point motion, and the mean coefficient is the thermal pressure over three times the modulus there.", "Wavevectors q are in the reciprocal axes of the conventional cell.", "The remaining notes are on the crystal's structure and ground state.", "A real form can lie above another if it is made at high pressure or temperature. DFT can also misrank two forms, as r²SCAN puts rutile above anatase, and hcp Co above bcc.", "The gap in r²SCAN+rVV10 is typically 20 to 30% too narrow, by our tests."], "caution": "The crystal's structure or ground state is in some doubt; see the notes after the results.", "structure": {"cell": {"a": 5.999, "b": 9.57, "c": 5.849}, "sites": [["Si", "4a", 0, 0, 0.25], ["Se", "8j", 0.2146, 0.1244, 0]], "relaxed_in": "r²SCAN+rVV10", "starting_structure": "a measured one from the Crystallography Open Database"}, "values": {"mean_linear_expansion_at_300_K_1e-6_per_K": 30, "expansion_by_axis_at_300_K_1e-6_per_K": {"a": -12.7, "b": 97, "c": 5.5}, "thermal_pressure_by_axis_at_300_K_MPa_per_K": {"a": 0.86, "b": 1.2, "c": 1.2}, "compliances_at_0_K_per_TPa": {"S11": 183.0, "S22": 206.8, "S33": 10.9, "S12": -154.3, "S13": 11.7, "S23": -14.4}, "mean_linear_expansion_by_temperature_1e-6_per_K": {"100 K": 28, "200 K": 29, "300 K": 30, "400 K": null, "500 K": null, "700 K": null, "1000 K": null, "1300 K": null}, "mean_linear_expansion_from_300_to_1000_K_1e-6_per_K": null, "fully_quasi_harmonic_expansion_at_300_K_1e-6_per_K": null, "mean_gruneisen_parameter_at_300_K": 0.79, "mean_frequency_by_third_of_the_modes_cm-1": {"lowest": 57, "middle": 166, "highest": 424}, "gruneisen_parameter_by_third_of_the_modes": {"lowest": 2.0, "middle": 0.1, "highest": 0.1}, "part_of_mean_expansion_by_third_of_the_modes_1e-6_per_K": {"lowest": 28.2, "middle": 0.9, "highest": 0.8}, "thermal_pressure_at_300_K_MPa_per_K": 1.0, "zero_point_swelling_percent_of_volume": 0.39, "volume_at_300_K_Å3_per_atom": 28.77, "density_at_300_K_g_per_cm3": 3.58, "static_bulk_modulus_GPa": 12, "bulk_modulus_at_0_K_GPa": 12, "bulk_modulus_at_300_K_GPa": 9.3, "heat_capacity_at_constant_pressure_at_300_K_J_per_K_mol_atoms": 22.5, "specific_heat_at_300_K_J_per_g_K": 0.363, "calculated_wavevectors": [{"at": "q = (1/4, 1/4, 0)", "percent_of_zone": 25.0, "modes_as_cm-1_and_gruneisen_parameter": [[12, 2.9], [14, 3.9], [35, 4.1], [46, 3.2], [79, 1.2], [107, 0.5], [114, -0.1], [116, 0.8], [118, 0.0], [204, -0.1], [206, 0.05], [244, 0.06], [340, 0.07], [351, 0.19], [377, 0.06], [452, -0.02], [474, 0.12], [507, 0.05]]}, {"at": "q = (1/4, 3/4, 0)", "percent_of_zone": 25.0, "modes_as_cm-1_and_gruneisen_parameter": [[24, 2.9], [27, 3.0], [47, 3.4], [51, 3.8], [81, 1.5], [104, 0.3], [110, 0.6], [112, -0.2], [115, -0.1], [206, -0.07], [207, 0.08], [245, 0.07], [339, 0.06], [350, 0.18], [377, 0.06], [457, -0.01], [477, 0.15], [515, 0.08]]}, {"at": "q = (1/4, 1/4, 1/2)", "percent_of_zone": 50.0, "modes_as_cm-1_and_gruneisen_parameter": [[37, 2.0], [40, 2.3], [65, 0.8], [69, 1.5], [79, 0.7], [82, 1.2], [130, 0.0], [132, 0.1], [133, 0.1], [134, 0.1], [233, 0.03], [234, 0.02], [354, 0.12], [355, 0.12], [458, 0.01], [464, 0.03], [472, 0.05], [480, 0.04]]}]}, "measured": ["Measured: density 3.65 g/cm³.", "Measured: volume 28.25 Å³/atom (diffraction)."], "ground_state": {"method": "r²SCAN+rVV10", "program": "dft", "energy_above_hull_meV_per_atom": 15, "magnetic_order": "none"}, "notes_on_the_results": {"notes": ["As a check, a set that samples the zone more coarsely (4 special wavevectors, in supercells of up to 12 atoms) gives a mean coefficient of 29.9 × 10⁻⁶/K and a mean Grüneisen parameter of 0.79, both at 300 K. Along an axis the two sets' coefficients differ by up to 5.2 × 10⁻⁶/K. Both sets were chosen from the lattice alone, since none of the learned potentials could guide the choice. Both may miss the long waves that move whole chains or molecules.", "By 400 K its length along an axis has changed by over 1.7%, beyond which this first-order theory isn't trusted. At face value, and if the crystal stays solid, its mean coefficients in 10⁻⁶/K are 30.0 at 400 K, 30.1 at 500 K, 30.2 at 700 K, 30.2 at 1000 K, 30.2 at 1300 K and an average of 30.1 from 300 to 1000 K, none of which is counted as a result.", "The full quasi-harmonic approximation, which lets the crystal soften as it swells, runs away by 300 K. So the first-order values are less sure than usual, above all along an axis. Here the full approximation takes each frequency as a straight line in the strain. In our test on seven cubic crystals, a fifth to a third of its rise over the first-order value came from that simplification.", "In the coarser set of wavevectors, the Grüneisen parameters of the groups of modes differ by up to 0.02, and their mean frequencies by up to 3%.", "Modes with a negative Grüneisen parameter cancel 1% of what the rest adds to the mean coefficient. In the coarser set that share is 2%.", "In DFT the crystal has no imaginary mode at the wavevectors that were calculated for these numbers, at the volume that it has at rest. But in the learned potential PET-OMAD, which relaxes the structure in place of DFT, the crystal doesn't keep its structure. None of the distortions that DFT tried, which a separate search in learned potentials chose and which were frozen in with nothing relaxed, lowers its energy by as much as 0.3 meV per atom. If it has a very soft mode after all, so few wavevectors miss what that adds.", "A separate calculation of its harmonic spectrum, by frozen waves, found no imaginary mode at its own wavevectors.", "The remaining notes are on the crystal's structure and ground state.", "The crystal lies 15 meV per atom above another structure of this formula, one built by analogy with a form of SiS₂, in space group P2_1/c, whose strongest bonds, judged by their lengths, form layers."]}, "run_times": {"this_property": ["The learned potential PET-OMAD, relaxation (6 atoms): 10 s on 4 vCPUs (AMD EPYC).", "The learned potential PET-MAD, relaxation and elastic constants (6 atoms): 14 s on 4 vCPUs (AMD EPYC).", "The learned potential PET-OMat, relaxation (6 atoms): 10 s on 4 vCPUs (Intel Xeon).", "The learned potential PET-MAD, search for soft phonons and shears in small supercells, with nothing relaxed (6-atom unit cell, 25 irreducible q-points): 27 s on 4 vCPUs (Intel Xeon).", "The learned potential PET-OMat, search for soft phonons and shears in small supercells, with nothing relaxed (6-atom unit cell, 25 irreducible q-points): 34 s on 4 vCPUs (Intel Xeon).", "r²SCAN+rVV10 single point, 246 runs: from 10 s (12 atoms, 90 k-points) to 93 s (24 atoms, 45 k-points) on 16 vCPUs, summing to 2.2 h.", "r²SCAN+rVV10 single point, 21 runs (6 atoms): from 5 s to 16 s (both of those: 128 k-points) on 4 vCPUs, summing to 3.8 min.", "r²SCAN+rVV10 single point (6 atoms, 128 k-points): 14 s on 4 vCPUs (AMD EPYC).", "Together these used 36 vCPU-hours."]}}